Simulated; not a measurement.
{"title": "A matched pair for the selective deposition of HfO₂: Hf(NMe₂)₄, with Si(nPr)(OMe)₃ as the inhibitor, on oxidised Co and on HfO₂", "precursor": "Hf(NMe₂)₄ [tetrakis(dimethylamido)hafnium]", "inhibitor": "Si(nPr)(OMe)₃ [trimethoxy(propyl)silane]", "co-reactant": "H₂O [water]", "series": ["Selective deposition: Hf(NMe₂)₄ [tetrakis(dimethylamido)hafnium], after Si(nPr)(OMe)₃ [trimethoxy(propyl)silane], on two surfaces. The first is each member in turn, and the second is amorphous HfO₂ with 6.7 OH per nm²", "Selective deposition: Hf(NMe₂)₄ [tetrakis(dimethylamido)hafnium], after each inhibitor, on two surfaces. The first is wurtzite CoO(0001) with 5.7 bridging OH per nm² (a model of cobalt's native oxide), and the second is amorphous HfO₂ with 6.7 OH per nm²"], "method": "Plane-wave PAW DFT, on periodic slabs. Learned potentials quenched any glass and proposed the poses and paths, and r²SCAN+rVV10 refined the lowest, so it gives the structures, bond lengths and charges. The other functionals' energies are single points on those structures, with hybrids only where the slab has a gap. A lower pose or path may exist, and only a few sorts of first reaction were searched. On a layer those were up to three sorts at what is left of the surface, and one attack on the inhibitor.", "known_errors": "Such calculations failed our test of whether they predict a measured selectivity. A kinetic rule, which we fixed beforehand, turned their energies into a call of growth on one surface, on the other, or with no selectivity. It was right for 22 of 50 published cases (44%), where always saying “no selectivity” is right for 25. Of the 25 selective cases it got 6 and had 3 backwards, and it called 9 of the other 25 selective. Where all the functionals agreed it was right for 19 of 38. On 24 further cases it got 11, as does that same guess. This tests the slabs, the energies and that rule together, and says nothing of any one energy's accuracy. The simpler comparisons of rates that are given here weren't tested themselves, and neither they nor the methods' agreement should be read as a forecast of whether or where a film grows. Each surface is one small, ideal patch, which is taken to stay as it is. A rate is that of the most reactive site that was found, however scarce, so a face with few such sites can seem as reactive as one with many. Steps, grain boundaries, dirt, later reactions, the precursor's decomposition in the gas and the growth of nuclei are left out, so a ratio of first steps' rates isn't a film's selectivity. This method's transition states missed our check against measurements: r²SCAN+rVV10 put 18 of 19, mostly of small molecules on silicon and metals, lower against the gas than experiments do, and was off by 0.38 eV on average (76% of their mean size, or 3.7 decades in a rate at 250 °C), and rev-vdW-DF2 by 0.30 eV (59%). A second check judged r²SCAN+rVV10's mean errors by pass marks that we fixed beforehand. Its measurements are mostly of small molecules, and its desorptions mostly of weakly bound ones, near 200 K. The 55 free-energy barriers to desorption from metals were 22% off, mostly too high, which passes, but is no better than guessing one value for all (rev-vdW-DF2 was 30% off, mostly too low, and misses). Without Au and Ag r²SCAN+rVV10's error is 32%, which would miss. The 31 on bare oxides and graphite were 18% off, which passes (rev-vdW-DF2 was 29% off, and misses). The 20 prefactors of desorption were 1.5 decades off, mostly too high, which only just passes, but is no better than guessing one value for all. The 16 free-energy barriers to a first reaction on metals were 26% off, mostly too low, which misses (rev-vdW-DF2 was 26% off, mostly too low, and misses). The 14 free-energy barriers to a layer's decomposition on metals were 51% off, mostly too high, which misses, and is no better than guessing one value for all (rev-vdW-DF2 was 50% off, and misses). The worst was four times too high, in a perfect layer that left its fragments no free site, and 3 more layers gave no value. The 10 chances that a precursor reacts at a collision were 4.2 decades off, too high in 8, which misses, and is no better than guessing one value for all (rev-vdW-DF2 was 4.0 decades off, too high in 8, and misses). About half of those references are our estimates from the dose that saturates a face, whereas the calculation is for its best site. The 12 chances that H₂ or CH₄ reacts at a collision with a metal were 1.6 decades off, too high in 12, which passes (rev-vdW-DF2 was 1.0 decades off, too high in 10, and passes). The 43 full layers' densities were 27% off, which misses. On metals the outcome was right for 42 of 43 molecules that react on heating, and 18 of 27 that leave whole, which misses. Another 5 of its slowest cases hadn't ended. No rate was checked for a precursor of Mo, Ru or Hf, on a native oxide, or for any precursor on a layer. On the cobalt oxide, rev-vdW-DF2 and optB88-vdW nearly close the slab's gap (to 0.1 and 0.2 eV, against 0.9 in r²SCAN+rVV10 and 2.6 in HSE06-D3(BJ)), so their values there deserve less trust. For two layers' loss by heat they put the products 0.4 to 1.1 eV (18 to 36%) below r²SCAN+rVV10's, where HSE06-D3(BJ) put them 0.3 eV above.", "definitions": "Energies are electronic ones, in eV, with no zero-point term. A binding energy, a top and a reaction energy count from the surface and the molecule apart, and are negative where they lie lower. A reaction's top is its highest saddle, or what stands in for one, and its products may lie higher still. Its barrier is that top above the whole molecule's bound state, as it's given. No barrier was searched between that state and the gas or a path's start, so the desorption barrier is taken as the binding's size. A reaction's values are those of the site where its path was followed, and its product may lie lower at another. A table of the fastest reaction's rates takes each method's own fastest at each temperature. Where an earlier saddle is given, though, it does lie between the gas and the bound state, and the top is the highest after it. But on a layer each reaction's way in from the gas was followed too, and gives the top where it's the harder step. A layer's loss counts from the intact layer, with any co-reactant apart. It's that of one of the better-held molecules, so a weaker one may go sooner, and the last ones later. A method that has no value for it is given r²SCAN+rVV10's in the fates. Those and the uptakes are a freshly dosed layer's, before any co-reactant. A star marks what is bound to the surface, and ·H a molecule or ligand that has taken up a hydrogen.", "rates": {"about": "Rates are by transition-state theory, from each named method's energies on r²SCAN+rVV10's structures, with a value for each temperature. The spread is the range of the methods' logarithms. rev-vdW-DF2 and optB88-vdW are close kin, so their agreement shows little. Gases are ideal, with their translation, rigid rotation, symmetry number and spin. Calculated vibrations are r²SCAN+rVV10's harmonic ones, of the whole molecule and of the surface's light atoms that it engages. A small imaginary one counts as real, and any under 50 cm⁻¹ is raised to that. Estimated vibrations come from a rule of ours, which turns a gas's rigid motions into soft vibrations and is fitted to calculated ones, so their prefactors are only typical ones. On 919 calculated states, most of them outside that fit, it misses the free energy's thermal part by 12% on average (about 13-fold in a rate at 280 °C), and by far more with bulky ligands, so it's shifted to match a like calculated state where there is one. For a bulky precursor that is bonded or reacting on an insulator's layer, that shift instead comes from fits of ours to how tightly its structure is held, made on about 4,000 calculated states. With each face left out in turn, they miss those states' thermal part by 5% on average (about threefold in a rate at 250 °C). They're less sure in the most crowded states, and at a top that is no saddle. Every site is taken to cover 0.2 nm², to match the calculated one, to ignore its neighbours and to trap each molecule that strikes it while it's empty. Desorption follows from that by detailed balance. Where an earlier saddle lies between the gas and the bound molecule, desorption has to cross that too. “At once” marks a constant over kT/h, about 10¹³ s⁻¹, where this theory fails and no spread is given. A reaction's rate is how fast an unreacted site is converted for good, if that were its only reaction. A product can fall back until its by-product leaves, or until a further step uses it up, which is assumed to take a second. Only the time that a site spends unreacted is counted, so a rate can exceed that step's. A layer's group that leaves as a molecule counts as lost only once it's in the gas. The rate includes the wait for a molecule, so it can't exceed the collisions, and methods that all reach that limit may still differ on the barrier. Tunnelling, other conformers and a weakly bound molecule's free gliding are left out, so the spread isn't the whole error. These are single steps on an ideal face, and not rates of growth.", "celsius": [150, 250, 350], "pressures_Pa": {"precursor": 10, "inhibitor": 100, "co-reactant": 100}}, "surfaces": {"oxidised Co": {"is": "wurtzite CoO(0001) with 5.7 bridging OH per nm² (a model of cobalt's native oxide)", "note": "A real native oxide is disordered, has the metal beneath it, and is closer to Co(OH)₂ and rock-salt CoO, whose Co has six bonds. Wurtzite stands in for those because a rock-salt slab had several orbital states within about 0.1 eV, between which repeated runs differed. No Hubbard U is applied to Co.", "slab's_band_edges_from_the_vacuum_eV": {"r²SCAN+rVV10": {"highest_filled": -4.19, "lowest_empty": -3.25}, "HSE06-D3(BJ)": {"highest_filled": -5.26, "lowest_empty": -2.65}}}, "HfO₂": {"is": "amorphous HfO₂ with 6.7 OH per nm²", "note": "This is one patch of 1.2 nm² of one glass, whose sites differ from each other and from other patches'.", "slab's_band_edges_from_the_vacuum_eV": {"r²SCAN+rVV10": {"highest_filled": -5.69, "lowest_empty": -1.4}, "HSE06-D3(BJ)": {"highest_filled": -6.39, "lowest_empty": -1.07}}}}, "precursor_on_the_clean_surfaces": {"HfO₂": {"cell": "1.19 nm², 105 atoms before the gas, 1×1 k-points and 540 eV", "doubts": ["Some of these results are doubtful; see the notes after them."], "whole_molecule": {"held_by": "1 bond between its Hf and the face's O, 1 bond between its N and the face's Hf and 1 hydrogen bond between its N and the face's H", "shortest_distances_Å": {"its Hf to the face's O": 2.13, "its N to the face's Hf": 2.33, "its N to the face's H": 1.88}, "its_most_stretched_bond": "Hf–N, by 11%", "bader_charge_of_the_bound_molecule_e": 0.07, "binding_energy_eV": {"r²SCAN+rVV10": -2.19, "rev-vdW-DF2": -1.83, "optB88-vdW": -2.14, "HSE06-D3(BJ)": -2.18, "ωB97M-V": -2.24, "spread": "0.41 eV (19%)"}, "vibrations": "calculated", "desorption": {"log10_rate_constant_per_second": {"r²SCAN+rVV10": [-2.5, 2.2, 5.5], "rev-vdW-DF2": [1.7, 5.7, 8.3], "optB88-vdW": [-1.9, 2.7, 5.9], "HSE06-D3(BJ)": [-2.4, 2.3, 5.5], "ωB97M-V": [-3.2, 1.7, 5.0], "spread": [4.9, 4.0, 3.3]}}}, "fastest_reaction_by_r²SCAN+rVV10_at_250_C": {"equation": "O–H* + Hf(NMe₂)₄ → O–Hf(NMe₂)₃* + HNMe₂", "doubts": ["Some of these results are doubtful; see the notes after them."], "sort": "exchange of its NMe₂ with the face's O–H", "lengths_at_its_top_Å": {"O–H, parting": 1.1, "H–N, forming": 1.5, "Hf–O, forming": 2.56}, "desorption_barrier_of_the_by_product_eV": {"r²SCAN+rVV10": 1.08, "rev-vdW-DF2": 0.94, "optB88-vdW": 1.08, "HSE06-D3(BJ)": 0.92, "ωB97M-V": 1.17, "spread": "0.25 eV (23%)"}, "vibrations": "calculated and estimated", "notes_on_the_results": {"doubts": ["Another proposed path, which might be lower, came to nothing in DFT."]}}, "other_reactions": [{"equation": "Hf(NMe₂)₄ → HfC₈H₂₄N₄(H)*, with what it took from the face in brackets", "no_result": "DFT followed it, but its top, its product or its rate was unsound, so its values are left out. As calculated it wasn't clearly faster than those that are given, though it might be."}, {"equation": "Hf(NMe₂)₄ → Hf(NMe₂)₃* + NMe₂*", "no_result": "DFT followed it, but its top, its product or its rate was unsound, so its values are left out. As calculated it wasn't clearly faster than those that are given, though it might be."}], "notes_on_the_results": {"doubts": ["The face has rearranged under the bound molecule, in that 1 of its Hf–O bonds parted. The binding includes that, and no barrier to it was searched for."]}}, "oxidised Co": "It isn't given here."}, "inhibitor_on_the_clean_surfaces": {"oxidised Co": {"cell": "1.40 nm², 120 atoms before the gas, 1×1 k-points and 540 eV", "doubts": ["Some of these results are doubtful; see the notes after them."], "whole_molecule": {"held_by": "1 bond between its Si and the face's O, 2 bonds between its O and the face's Co and 2 hydrogen bonds between its O and the face's H", "shortest_distances_Å": {"its Si to the face's O": 1.7, "its O to the face's Co": 2.07, "its O to the face's H": 1.8}, "its_most_stretched_bond": "Si–O, by 13%", "bader_charge_of_the_bound_molecule_e": 0.04, "binding_energy_eV": {"r²SCAN+rVV10": -1.51, "rev-vdW-DF2": -1.17, "optB88-vdW": -1.43, "HSE06-D3(BJ)": -1.45, "spread": "0.34 eV (23%)"}, "vibrations": "calculated"}, "fastest_reaction_by_r²SCAN+rVV10_at_250_C": {"equation": "O–H* + Si(nPr)(OMe)₃ → O–Si(nPr)(OMe)₂* + MeOH", "doubts": ["Some of these results are doubtful; see the notes after them."], "sort": "exchange of its OMe with the face's O–H", "lengths_at_its_top_Å": {"O–H, parting": 0.99, "Si–O, parting": 2.23, "H–O, forming": 2.86, "Si–O, forming": 1.64}, "reaction_energy_with_the_by_product_in_the_gas_eV": {"r²SCAN+rVV10": -0.9, "rev-vdW-DF2": -0.63, "optB88-vdW": -0.86, "HSE06-D3(BJ)": -0.93, "spread": "0.30 eV (33%)"}, "desorption_barrier_of_the_by_product_eV": {"r²SCAN+rVV10": 0.75, "rev-vdW-DF2": 0.57, "optB88-vdW": 0.67, "HSE06-D3(BJ)": 0.65, "spread": "0.18 eV (24%)"}, "vibrations": "calculated", "log10_prefactor_per_second_at_250_C": 13.1, "notes_on_the_results": {"doubts": ["Its path starts from a form in which a proton has moved. The one way there that DFT traced has a saddle above the rest of its path, at about -1.08 eV in r²SCAN+rVV10. The bound molecule lies behind that too, so it counts in the rate from the gas, but not in the barrier from there. Another way might be lower."]}}, "other_reactions": [{"equation": "Si(nPr)(OMe)₃ → Si(nPr)(OMe)₂* + OMe*", "doubts": ["Some of these results are doubtful; see the notes after them."], "r²SCAN+rVV10": {"reaction_energy_eV": -2.13}, "notes_on_the_results": {"doubts": ["At 250 °C its product mostly falls back.", "Another proposed path, which might be lower, came to nothing in DFT.", "Its reaction energy is that of a lower form of the product, to which no way was calculated."]}}], "notes_on_the_results": {"doubts": ["The face has rearranged under the bound molecule, in that 1 of its Co–O and 1 of its O–H bonds parted. The binding includes that, and no barrier to it was searched for."]}}, "HfO₂": {"cell": "1.19 nm², 105 atoms before the gas, 1×1 k-points and 540 eV", "whole_molecule": {"held_by": "1 bond between its O and the face's Hf and 1 hydrogen bond between its O and the face's H", "shortest_distances_Å": {"its O to the face's Hf": 2.37, "its O to the face's H": 1.99}, "bader_charge_of_the_bound_molecule_e": 0.01, "binding_energy_eV": {"r²SCAN+rVV10": -1.54, "rev-vdW-DF2": -1.2, "optB88-vdW": -1.58, "HSE06-D3(BJ)": -1.63, "ωB97M-V": -1.67, "spread": "0.47 eV (31%)"}, "vibrations": "calculated", "desorption": {"log10_prefactor_per_second_at_250_C": 20.7, "log10_rate_constant_per_second": {"r²SCAN+rVV10": [3.7, 7.0, 9.2], "rev-vdW-DF2": [7.8, 10.3, 12.0], "optB88-vdW": [3.3, 6.7, 8.9], "HSE06-D3(BJ)": [2.7, 6.2, 8.5], "ωB97M-V": [2.2, 5.7, 8.1], "spread": [5.6, 4.6, 3.9]}}}, "fastest_reaction_by_r²SCAN+rVV10_at_250_C": {"equation": "O–H* + Si(nPr)(OMe)₃ → O–Si(nPr)(OMe)₂* + MeOH", "sort": "exchange of its OMe with the face's O–H", "lengths_at_its_top_Å": {"O–H, parting": 1.24, "Si–O, parting": 1.88, "H–O, forming": 1.19, "Si–O, forming": 1.64}, "reaction_energy_with_the_by_product_in_the_gas_eV": {"r²SCAN+rVV10": -0.8, "rev-vdW-DF2": -0.69, "optB88-vdW": -0.84, "HSE06-D3(BJ)": -0.94, "ωB97M-V": -0.83, "spread": "0.25 eV (31%)"}, "the_same_with_the_product_settled_to_a_lower_form_which_the_rates_do_not_use_eV": {"r²SCAN+rVV10": -1.09, "rev-vdW-DF2": -0.87, "optB88-vdW": -1.13, "HSE06-D3(BJ)": -1.22, "ωB97M-V": -1.2, "spread": "0.35 eV (32%)"}, "desorption_barrier_of_the_by_product_eV": {"r²SCAN+rVV10": 1.14, "rev-vdW-DF2": 1.02, "optB88-vdW": 1.12, "HSE06-D3(BJ)": 1.05, "ωB97M-V": 1.12, "spread": "0.12 eV (11%)"}, "vibrations": "calculated", "log10_prefactor_per_second_at_250_C": 10.9}, "other_reactions": [{"equation": "Si(nPr)(OMe)₃ → Si(nPr)(OMe)₂* + OMe*, with further changes of bonds", "r²SCAN+rVV10": {"reaction_energy_eV": -1.93}, "notes_on_the_results": {"doubts": ["At 250 °C its product mostly falls back.", "Bonds other than its own changed too, and the energies include that.", "A path with a saddle 0.19 eV lower was passed over, for its poorer product or its other stages."]}}]}}, "inhibitor_layers": {"oxidised Co": {"form": "a layer of SiC₅H₁₃O₂ from Si(nPr)(OMe)₃, held by Si–O and O–Co bonds, in place of some of the face's H (Si(nPr)(OMe)₃ + H* → SiC₅H₁₃O₂* + CH₄O)", "doubts": ["Some of these results are doubtful; see the notes after them."], "molecules_in_the_cell": 4, "molecules_per_nm2": 2.8, "height_Å": 5.7, "bonds_to_the_face": {"Si–O": {"for_each_molecule": 1.0, "mean_Å": 1.58}, "O–Co": {"for_each_molecule": 1.0, "mean_Å": 2.07}}, "hydrogen_bonds": {"the face's O–H to its O": {"for_each_molecule": 0.8, "mean_Å": 1.89}}, "share_of_the_face_hidden_from_above": 0.98, "widest_opening_from_above_Å": 0.7, "widest_opening_with_one_missing_Å": 3.7, "face's_protons_left_in_the_cell": {"O–H": 4}, "energy_of_adding_the_first_eV": {"r²SCAN+rVV10": -0.99, "rev-vdW-DF2": -0.78, "optB88-vdW": -1.0, "HSE06-D3(BJ)": -1.06, "spread": "0.28 eV (28%)"}, "loss_by_heat": {"equation": "C₅H₁₃O₂Si* + H* → C₃H₈ + C₂H₆O₂Si*", "doubts": ["Some of these results are doubtful; see the notes after them."], "vibrations": "calculated", "notes_on_the_results": {"doubts": ["A stretch of its way has no located saddle, and a higher one may lie there."]}}, "loss_by_H₂O": {"equation": "C₅H₁₃O₃Si* + H₂O → C₅H₁₄O₃Si + OH*", "doubts": ["Some of these results are doubtful; see the notes after them."], "reaction_energy_with_the_by_product_in_the_gas_eV": {"r²SCAN+rVV10": 1.27, "rev-vdW-DF2": 1.14, "optB88-vdW": 1.51, "HSE06-D3(BJ)": 1.31, "spread": "0.37 eV (29%)"}, "vibrations": "calculated", "log10_rate_per_molecule_per_second": {"r²SCAN+rVV10": [-3.9, -1.4, -0.7], "rev-vdW-DF2": [-3.1, -2.2, -1.6], "optB88-vdW": [-6.8, -3.5, -1.5], "HSE06-D3(BJ)": [-4.5, -2.1, -1.3], "spread": [3.7, 2.1, 0.9]}, "notes_on_the_results": {"doubts": ["At the end of the path of C₅H₁₃O₃Si* + H₂O → C₅H₁₄O₃Si + OH*, what should leave has bonded to the rest of the co-reactant. So that state isn't the equation's products, and no energy is given for those on the surface."]}}, "notes_on_the_results": {"doubts": ["The layer with a hole lies 0.6 eV above the best packing of as many molecules, and one of its face's atoms is 1.6 Å from its place on the clean face. So the hole may be more reactive than a site that was never filled."]}}, "HfO₂": {"form": "a layer of SiC₅H₁₃O₂ from Si(nPr)(OMe)₃, held by Si–O bonds, in place of some of the face's H (Si(nPr)(OMe)₃ + H* → SiC₅H₁₃O₂* + CH₄O)", "molecules_in_the_cell": 3, "molecules_per_nm2": 2.5, "height_Å": 4.5, "bonds_to_the_face": {"Si–O": {"for_each_molecule": 1.0, "mean_Å": 1.61}, "O–Hf": {"for_each_molecule": 0.7, "mean_Å": 2.52}}, "hydrogen_bonds": {"the face's O–H to its O": {"for_each_molecule": 0.7, "mean_Å": 1.82}}, "share_of_the_face_hidden_from_above": 0.96, "widest_opening_from_above_Å": 1.4, "widest_opening_with_one_missing_Å": 4.1, "face's_protons_left_in_the_cell": {"O–H": 5}, "energy_of_adding_the_first_eV": {"r²SCAN+rVV10": -1.0, "rev-vdW-DF2": -0.85, "optB88-vdW": -1.1, "HSE06-D3(BJ)": -1.19, "ωB97M-V": -1.07, "spread": "0.34 eV (34%)"}, "loss_by_heat": {"equation": "C₅H₁₃O₃Si* + H* → C₅H₁₄O₃Si", "doubts": ["Some of these results are doubtful; see the notes after them."], "note": "In r²SCAN+rVV10 its top is crossed far faster than this, and the rate is set by the escape of what leaves.", "reaction_energy_with_the_by_product_adsorbed_eV": {"r²SCAN+rVV10": 1.12, "rev-vdW-DF2": 0.99, "optB88-vdW": 1.06, "HSE06-D3(BJ)": 1.07, "ωB97M-V": 1.21, "spread": "0.22 eV (20%)"}, "vibrations": "calculated", "notes_on_the_results": {"doubts": ["A stretch of its way has no located saddle, and a higher one may lie there.", "The layer is crowded, in that its weakest molecule gains 0.5 eV less than a lone one in r²SCAN+rVV10. Any one molecule's loss can relieve that, so a fast loss may only thin the layer."]}}, "loss_by_H₂O": {"equation": "C₅H₁₃O₃Si* + H₂O → C₅H₁₄O₃Si + OH*", "doubts": ["Some of these results are doubtful; see the notes after them."], "reaction_energy_with_the_by_product_in_the_gas_eV": {"r²SCAN+rVV10": 0.92, "rev-vdW-DF2": 0.76, "optB88-vdW": 1.06, "HSE06-D3(BJ)": 0.99, "ωB97M-V": 1.02, "spread": "0.30 eV (33%)"}, "vibrations": "calculated", "log10_rate_per_molecule_per_second": {"r²SCAN+rVV10": [-0.5, -0.1, 0.2], "rev-vdW-DF2": [-1.5, -0.9, -0.6], "optB88-vdW": [-1.6, -0.5, -0.2], "HSE06-D3(BJ)": [-1.9, -1.3, -0.9], "ωB97M-V": [-1.8, -1.2, -0.7], "spread": [1.4, 1.2, 1.1]}, "notes_on_the_results": {"doubts": ["The layer is crowded, in that its weakest molecule gains 0.5 eV less than a lone one in r²SCAN+rVV10. Any one molecule's loss can relieve that, so a fast loss may only thin the layer."]}}}}, "precursor_on_a_full_layer": {"oxidised Co": {"cell": "1.40 nm², with 200 atoms in the slab and its layer, 1×1 k-points and a cutoff of 540 eV", "whole_molecule": {"held_by": "no bond or hydrogen bond, going by distances", "shortest_distances_Å": {"its Hf to an inhibitor's H": 3.33}, "height_of_its_Hf_above_the_undisturbed_layer's_highest_heavy_atom_Å": 2.1, "bader_charge_of_the_bound_molecule_e": 0.03, "binding_energy_eV": {"r²SCAN+rVV10": -0.83, "rev-vdW-DF2": -0.8, "optB88-vdW": -1.17, "HSE06-D3(BJ)": -0.84, "spread": "0.37 eV (45%)"}, "vibrations": "estimated", "desorption": {"log10_prefactor_per_second_at_250_C": 19.1, "log10_rate_constant_per_second": {"r²SCAN+rVV10": [10.5, 12.2, "at once"], "rev-vdW-DF2": [10.9, 12.5, "at once"], "optB88-vdW": [6.5, 8.9, 10.5], "HSE06-D3(BJ)": [10.4, 12.1, "at once"], "spread": [4.4, 3.6, null]}}}}, "HfO₂": {"note": "These take the layer as given, though r²SCAN+rVV10 doesn't show it to stay at 250 or 350 °C.", "cell": "1.19 nm², with 165 atoms in the slab and its layer, 1×1 k-points and a cutoff of 540 eV", "not_searched": ["The clean face's reaction Hf(NMe₂)₄ → Hf(NMe₂)₃* + NMe₂* wasn't searched here."], "whole_molecule": {"held_by": "no bond or hydrogen bond, going by distances", "shortest_distances_Å": {"its Hf to an inhibitor's H": 3.48}, "height_of_its_Hf_above_the_undisturbed_layer's_highest_heavy_atom_Å": 2.2, "bader_charge_of_the_bound_molecule_e": 0.01, "binding_energy_eV": {"r²SCAN+rVV10": -0.69, "rev-vdW-DF2": -0.58, "optB88-vdW": -0.91, "HSE06-D3(BJ)": -0.7, "ωB97M-V": -0.78, "spread": "0.33 eV (48%)"}, "vibrations": "estimated", "desorption": {"log10_rate_constant_per_second": {"r²SCAN+rVV10": [12.2, "at once", "at once"], "rev-vdW-DF2": ["at once", "at once", "at once"], "optB88-vdW": [9.5, 11.4, 12.6], "HSE06-D3(BJ)": [12.1, "at once", "at once"], "ωB97M-V": [11.1, 12.6, "at once"]}}}, "fastest_reaction_by_r²SCAN+rVV10_at_250_C": {"equation": "Hf(NMe₂)₄ → HfC₈H₂₄N₄(H)*, with what it took from the face in brackets", "doubts": ["Some of these results are doubtful; see the notes after them."], "sort": "a reaction in which the face's O–H bond parts", "lengths_at_its_top_Å": {"O–H, parting": 1.23, "N–H, forming": 1.33}, "reaction_energy_eV": {"r²SCAN+rVV10": -0.09, "rev-vdW-DF2": 0.19, "optB88-vdW": -0.28, "HSE06-D3(BJ)": 0.15, "ωB97M-V": -0.33, "spread": "0.52 eV"}, "vibrations": "estimated", "log10_prefactor_per_second_at_250_C": 8.8, "notes_on_the_results": {"doubts": ["By r²SCAN+rVV10 at 250 °C its product mostly falls back, so its rate rests on the assumed further step, and would be higher if that is quicker.", "Its saddle wasn't followed down to the reactants and the products.", "Other bonds changed too, or an inhibitor was pushed up, and the energies include that."]}}, "other_reactions": [{"equation": "O–H* + Hf(NMe₂)₄ → O–Hf(NMe₂)₃* + HNMe₂", "doubts": ["Some of these results are doubtful; see the notes after them."], "r²SCAN+rVV10": {"reaction_energy_with_the_by_product_in_the_gas_eV": 0.44}, "notes_on_the_results": {"doubts": ["Its saddle wasn't followed down to the reactants and the products.", "Other bonds changed too, or an inhibitor was pushed up, and the energies include that."]}}]}}, "precursor_on_a_layer_with_one_molecule_missing": {"oxidised Co": {"cell": "1.40 nm², with 180 atoms in the slab and its layer, 1×1 k-points and a cutoff of 540 eV", "doubts": ["Some of these results are doubtful; see the notes after them."], "whole_molecule": {"held_by": "no bond or hydrogen bond, going by distances", "shortest_distances_Å": {"its H to the face's H": 1.92}, "height_of_its_Hf_above_the_undisturbed_layer's_highest_heavy_atom_Å": 0.5, "bader_charge_of_the_bound_molecule_e": 0.02, "binding_energy_eV": {"r²SCAN+rVV10": -0.88, "rev-vdW-DF2": -0.75, "optB88-vdW": -1.18, "HSE06-D3(BJ)": -0.86, "spread": "0.43 eV (49%)"}, "vibrations": "estimated", "desorption": {"log10_prefactor_per_second_at_250_C": 19.1, "log10_rate_constant_per_second": {"r²SCAN+rVV10": [10.0, 11.7, 12.9], "rev-vdW-DF2": [11.4, 12.9, "at once"], "optB88-vdW": [6.3, 8.8, 10.4], "HSE06-D3(BJ)": [10.2, 11.9, 13.0], "spread": [5.1, 4.1, null]}}}, "fastest_reaction_by_r²SCAN+rVV10_at_250_C": {"equation": "O–H* + Hf(NMe₂)₄ → O–Hf(NMe₂)₃* + HNMe₂", "doubts": ["Its way in between the inhibitors wasn't followed all the way from the gas, and may have a higher point.", "Some of these results are doubtful; see the notes after them."], "sort": "exchange of its NMe₂ with the face's O–H", "lengths_at_its_top_Å": {"O–H, parting": 1.19, "H–N, forming": 1.34, "Hf–O, forming": 2.12}, "vibrations": "calculated and estimated", "log10_prefactor_per_second_at_250_C": 7.2, "notes_on_the_results": {"doubts": ["Its other top is the higher in free energy by rev-vdW-DF2 and optB88-vdW, whose rate counts from that one.", "The search met a form of the layer that lies 0.60 eV below the one that it was given, and its energies count from that.", "Other bonds changed too, or an inhibitor was pushed up, and the energies include that."]}}, "other_reactions": [{"equation": "[C₅H₁₃O₂Si]* + Hf(NMe₂)₄ → NMe₂* + [C₅H₁₃O₂Si]Hf(NMe₂)₃*, where the inhibitor's group is in square brackets", "doubts": ["Some of these results are doubtful; see the notes after them."], "r²SCAN+rVV10": {"reaction_energy_eV": -0.79}, "notes_on_the_results": {"doubts": ["At 250 °C its product mostly falls back.", "Its saddle wasn't followed down to the reactants and the products.", "The search met a form of the layer that lies 0.60 eV below the one that it was given, and its energies count from that.", "Other bonds changed too, or an inhibitor was pushed up, and the energies include that."]}}], "notes_on_the_results": {"doubts": ["The whole precursor also has a lower state between the inhibitors. In r²SCAN+rVV10 it lies at -1.33 eV from the gas, and a held structure on that way in at -0.17. The rates don't wait in it, and so may be too high where it's cool.", "The search met a form of the layer that lies 0.60 eV below the one that it was given, and its energies count from that."]}}}, "comparison": {"about": "These are calculated steps on ideal slabs, and no forecast of whether or where a film grows, even where the methods agree. A rule that we built on such steps called 22 of 50 published cases of selective deposition rightly (44%), where always saying “no selectivity” gets 25. What follows comes from the same states as the rates above. The precursor's uptake is how often an empty site gains it for at least a second. Where the bound molecule stays that long, every collision is assumed to count, less any that a calculated saddle before that state turns back. Otherwise it's the collisions times the chance of its likeliest reaction that leaves its central atom there. It has a range where a product can fall back or carry that atom off, or where the whole molecule, if it ignored its neighbours, would fill most sites but leaves within a second, as the further step that uses that state up takes a second or no time. Where r²SCAN+rVV10 has a by-product leave within that second, its calculated exit is the further step, and gives no range. By our own criterion the inhibitor stays where a lone molecule takes the layer's form within 100 s at 100 Pa, and then can't return to the gas within a second. A form that loses an H to a metal, or an acidic one to a bare metallic nitride's N or a metal's adsorbed O (whose hop to the metal is assumed), stays instead unless it's over 0.2 eV uphill in free energy, with that H adsorbed or gone as H₂ at 0.1 Pa, and always where we lack the H's energy. The layer is then taken to be complete, unless heat removes one of its molecules, or takes one over the top of a scission on a metal (other than a β hydrogen's), within a second, which may only thin it, and the precursor then has no rate. Nor has it where a form that wouldn't last crosses such a top, or loses one of two fragments other than H, sooner than it returns to the gas. Otherwise, where no form stays the surface is taken to be clean, though a few molecules may still break there, and where only another form does, whose layer wasn't calculated, the precursor has no rate. A layer is full by our own cut-off on what a further molecule gains, and a missing molecule's site is as it was before the inhibitor came. Further bonds, cross-links and reactions of a molecule's leftover ligands are left out, and only a few sorts of loss were searched. A form that has given off a by-product is assumed not to return, though on a hydroxylated oxide it might, by taking a neighbouring OH's proton.", "the_inhibitor's_fate": {"oxidised Co": {"r²SCAN+rVV10": ["stays", "stays", "stays"], "rev-vdW-DF2": ["stays", "stays", "thins or decomposes"], "optB88-vdW": ["stays", "stays", "stays"], "HSE06-D3(BJ)": ["stays", "stays", "stays"]}, "HfO₂": {"r²SCAN+rVV10": ["stays", "thins or decomposes", "thins or decomposes"], "rev-vdW-DF2": ["thins or decomposes", "thins or decomposes", "thins or decomposes"], "optB88-vdW": ["stays", "thins or decomposes", "thins or decomposes"], "HSE06-D3(BJ)": ["stays", "thins or decomposes", "thins or decomposes"], "ωB97M-V": ["stays", "stays", "thins or decomposes"]}}}}